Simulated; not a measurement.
{"formula": "Ba2CuMo2F14", "space_group": "C2/c", "property": "electric field gradients and quadrupole couplings", "method": {"name": "r²SCAN+U (U = 2.7 eV on Mo)", "program": "dft", "known_error": "In our tests on 74 crystals, none a known magnet or with a U, 83 quadrupole couplings lay typically 10% from the measured ones, but small ones can be far off, and in four salts with nearly degenerate d orbitals Fe's Mössbauer splittings were mostly 1.6 to 3 times too large."}, "notes": ["The gradients are for atoms at rest. Vzz is the tensor's principal value of largest size. A coupling is the size of eQVzz/h, for the isotope's tabulated quadrupole moment Q (Stone, IAEA, INDC(NDS)-0833, 2021). A site's number counts its element's sites in the structure's order.", "The gradients are those of the magnetic state, whose order, uneven filling of the orbitals or slight distortion can give a site a gradient or an asymmetry that the structure's symmetry forbids. Where it makes a site's atoms differ, the largest is given. An NQR line leaves out the hyperfine field of that order, which would split it.", "The remaining notes are on the crystal's structure and ground state.", "The gap in r²SCAN+U may be too narrow, but a U on Mo or W can also open a gap in a crystal that is really a metal.", "r²SCAN+U can choose the wrong magnetic order, or give one to a crystal that really has none."], "caution": "Some of these results are doubtful; see the notes after them.", "values": {"sites": {"Ba": {"Vzz_1e21_V_per_m2": -7.71, "asymmetry": 0.52, "isotope": "137Ba", "quadrupole_coupling_size_MHz": 44.0, "highest_NQR_line_MHz": 23.0}, "Cu": {"Vzz_1e21_V_per_m2": -13.8, "asymmetry": 0.15, "Vzz_axis": "at 89° to its shortest bond (to F)", "isotope": "63Cu", "quadrupole_coupling_size_MHz": 73.3, "highest_NQR_line_MHz": 36.8}, "Mo": {"Vzz_1e21_V_per_m2": -10.8, "asymmetry": 0.48, "isotope": "95Mo", "quadrupole_coupling_size_MHz": 5.73, "highest_NQR_line_MHz": 1.65}, "F1": {"Vzz_1e21_V_per_m2": -7.65, "asymmetry": 0.98}, "F2": {"Vzz_1e21_V_per_m2": 11.0, "asymmetry": 0.16}, "F3": {"Vzz_1e21_V_per_m2": 9.54, "asymmetry": 0.71}, "F4": {"Vzz_1e21_V_per_m2": 7.03, "asymmetry": 0.92}, "F5": {"Vzz_1e21_V_per_m2": 6.74, "asymmetry": 0.62}, "F6": {"Vzz_1e21_V_per_m2": 8.93, "asymmetry": 0.4}, "F7": {"Vzz_1e21_V_per_m2": 6.9, "asymmetry": 0.54}}}, "structure": {"cell": {"a": 14.283, "b": 5.253, "c": 15.427, "beta": 93.82}, "sites": [["Ba", "8f", 0.1823, 0.4318, 0.1236], ["Cu", "4a", 0, 0, 0], ["Mo", "8f", 0.1198, 0.4707, 0.374], ["F", "8f", 0.0061, 0.4337, 0.6591], ["F", "8f", 0.0614, 0.0752, 0.1044], ["F", "8f", 0.077, 0.3094, 0.486], ["F", "8f", 0.1365, 0.1732, 0.3062], ["F", "8f", 0.1415, 0.2252, 0.948], ["F", "8f", 0.1808, 0.3451, 0.7783], ["F", "8f", 0.2502, 0.0929, 0.5791]], "relaxed_in": "r²SCAN+U (U = 2.7 eV on Mo)", "starting_structure": "a calculated one from the Materials Project"}, "ground_state": {"method": "r²SCAN+U", "program": "dft", "energy_above_hull_meV_per_atom": 49, "magnetic_order": "ferrimagnetic", "kind_of_order_is_decided_in_this_method": false}, "notes_on_the_results": {"notes": ["Among the atoms of Cu, Vzz lies along 2 different directions.", "By Löwdin's projections, Cu's d orbitals hold 9.19 electrons, and dxy + dx²−y² − (dxz + dyz)/2 − dz² is −0.67, with z along the axis of Vzz. These counts move charge from anions to cations, so they compare only between sites with like neighbours, and to about 0.03 electron. A positive imbalance makes Vzz more positive, but uneven p orbitals, which aren't counted, often outweigh it.", "Where the asymmetry is near 1, Vzz's sign and axis say little.", "The remaining notes are on the crystal's structure and ground state.", "The magnetic order is undecided, since the lowest states are too close to rank with confidence.", "The electrons with a U may settle in several states, and this is the lowest that a search found in this cell."]}, "run_times": {"this_property": ["r²SCAN+U single point with electric field gradients (38 atoms, 80 k-points, spin-polarised): 1.8 min on 16 vCPUs (AMD EPYC).", "r²SCAN+U single point (38 atoms, 80 k-points, spin-polarised): 2.1 min on 16 vCPUs (AMD EPYC).", "Together these used 62 vCPU-minutes."]}}